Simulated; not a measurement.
{"formula": "Ba2MgBiSb", "space_group": "Cmc2_1", "property": "point defect", "of": {"defect": "Mg vacancy"}, "method": {"name": "HSE06 supercell at one k-point, with the atoms held where r²SCAN+rVV10 left them after a search in PBEsol, and corrected for its size", "program": "VASP 6.6.1, with our DFT code for the band gap and the permittivities, and pydefect 0.10.1 for the correction", "known_error": "This sort of defect wasn't checked systematically, but donors' levels deeper than 0.1 eV were 0.3 eV from measured ones on average, and anion vacancies' 0.5 eV; it binds localised holes less deeply than our study in r²SCAN, by up to 2 eV in the widest gaps."}, "notes": ["Charges from +4 to −2 were calculated, in a supercell of 50 atoms whose images lie 12.8 Å apart. There, at one mean-value k-point, away from Γ, VASP relaxed 31 defect structures with PBEsol, and then, with r²SCAN+rVV10, the best at each charge that the defect held. A relaxation stops, often at its first step in the second functional, once it is predicted to gain under 4 meV more in the first or 8 meV in the second, and that gain is counted. One that runs out of steps may have up to 50 meV left. The size correction (after Kumagai and Oba) uses a static permittivity of 15.3 to 15.9 by axis.", "The remaining notes are on the crystal's structure and ground state.", "The ground state's two gaps alone don't show whether spin–orbit coupling has inverted the bands.", "Without spin–orbit coupling, the gap in r²SCAN+rVV10 of a compound of Pb, Bi or Po can be far wider than the real one, as it is in PbTe and Bi₂Te₃.", "With spin–orbit coupling a gap in r²SCAN+rVV10 is usually too narrow, unless the bands are inverted, so it needn't be nearer the real one than the gap without."], "caution": "Some of these results are doubtful; see the notes after them.", "structure": {"cell": {"a": 4.957, "b": 18.597, "c": 8.423}, "sites": [["Ba", "4a", 0, 0.033, 0], ["Ba", "4a", 0, 0.2022, 0.3171], ["Mg", "4a", 0, 0.4085, 0.145], ["Bi", "4a", 0, 0.1693, 0.7258], ["Sb", "4a", 0, 0.44, 0.7946]], "relaxed_in": "r²SCAN+rVV10", "starting_structure": "a calculated one from the Open Quantum Materials Database"}, "values": {"host_band_gap_eV": 1.19, "stable_charges": null, "transition_levels": [{"charges": "+3/+2", "above_valence_band_eV": null, "below_conduction_band_eV": null}, {"charges": "+2/-1", "above_valence_band_eV": null, "below_conduction_band_eV": null}, {"charges": "-1/-2", "above_valence_band_eV": null, "below_conduction_band_eV": null}]}, "ground_state": {"method": "r²SCAN+rVV10", "program": "our DFT code", "energy_above_hull_meV_per_atom": 5, "magnetic_order": "none"}, "notes_on_the_results": {"notes": ["VASP then ran HSE06 on eight of the defect's structures and on the perfect cell, with the atoms held. Those are the states that were stable in r²SCAN or might become so, and the hybrid hasn't tested any other charge. The valence-band top is the perfect cell's highest level, moved by r²SCAN's step from its k-point to the true top, and the gap of 1.2 eV is HSE06's by our DFT code. These values leave out spin–orbit coupling, which narrows the ground state's gap by 0.30 eV.", "As the Fermi level rises through the gap, the defect's charge seems to go from +3 to +2, then −1, then −2. (+3/+2) isn't settled, and came out 0.10 eV above the valence-band top and 1.09 eV below the conduction-band bottom. (+2/−1) isn't settled: at a charge of −1, the study in r²SCAN, with self-interaction taken out, traps its hole, and the hybrid binds it less than that study does, and by under 0.6 eV if at all, on a structure from that study. The charge of +2 may not be stable at all, since the state at a charge of −1 may lie lower. (−1/−2) isn't settled: at a charge of −1, the study in r²SCAN, with self-interaction taken out, traps its hole, and the hybrid binds it less than that study does, and by under 0.6 eV if at all, on a structure from that study.", "Counting from the valence-band top, the study from r²SCAN+rVV10's energies, in the same gap, has (+3/−1) unsettled at 0.08 eV; (−1/−2) at 0.35 eV. That study's energy at a charge of −1 isn't plain r²SCAN's, whose self-interaction tends to spread a carrier. The trapped hole's energy is taken from its orbital, as calculated in the same structure without that carrier. Not all of that study's levels are settled.", "At a charge of −2, its 2 nearest Bi (at first 2.95 Å away) move about 0.05 Å outwards, and its 2 nearest Sb (at first 3.01 to 3.09 Å away) move about 0.25 Å outwards. At a charge of +2, one Bi atom nearby moves 2.9 Å, into the empty site, and then has 2 Sb at 3.13 to 3.19 Å, 1 Bi at 3.18 Å and 2 Ba at 3.55 to 3.71 Å. At a charge of +3, with one unpaired electron and 31% of the atoms' spin on one Bi, one Bi atom nearby moves 2.8 Å, into the empty site, and then has 2 Sb at 3.08 to 3.12 Å, 1 Bi at 3.11 Å and 2 Ba at 3.66 to 3.72 Å.", "With self-interaction taken out, the study in r²SCAN traps a hole 0.35 eV from the valence-band top, at a charge of −1. Methods can differ by half an eV or more on such a carrier, even on one structure.", "At a charge of 0 or above, the vacancy's holes can bond the anions around it in many ways. So further starting structures brought those anions together, or moved one towards the empty site. The most promising new structures, if any, were also relaxed in r²SCAN+rVV10, and count where it finds them clearly lower. A still lower one isn't ruled out. That near the valence-band top, and at so high a charge, (+3/+2) may not lie in the gap at all, given the error of the correction for the cell's size.", "These further numbers aren't settled. A state at a charge of −1 isn't counted, since a carrier is bound less than in r²SCAN with its self-interaction taken out. If it is counted, then by HSE06's own states, at +4, +3, +2, +1, 0, −1 and −2, (+2/−1) lies 0.14 eV above the valence-band top, and (−1/−2) lies 0.28 eV above the valence-band top. At a charge of −1 another structure lies 0.01 eV lower, but there a carrier has a wide orbital, which in so small a cell gains too much by exchange with itself.", "At a charge of +2 and +3 it has in effect become Bi on Mg's site beside a vacancy of Bi. No barrier to that change was calculated, so a plain vacancy may persist, with other levels. Only the nearest neighbours are listed, so longer bonds may be left out.", "Another form of this crystal is 1 meV per atom lower, so this one may be unstable to a distortion that this supercell can't hold."]}, "run_times": {"this_property": ["Our DFT code, r²SCAN single point, 2 runs (10 atoms): 15 s (24 k-points) and 37 s (144 k-points) on 4 vCPUs (AMD EPYC).", "Our DFT code, r²SCAN single point with band energies, 2 runs (10 atoms, 24 k-points): 18 s (bands at 9 k-points) and 37 s (bands at 47 k-points) on 4 vCPUs (AMD EPYC).", "Our DFT code, HSE06 single point with band energies (10 atoms, 48 k-points, bands at 2 k-points): 1.8 min on 32 vCPUs (AMD EPYC).", "Our DFT code, r²SCAN single point with band energies (10 atoms, 48 k-points, bands at 4 k-points): 18 s on 4 vCPUs (AMD EPYC).", "Our DFT code, r²SCAN DFPT Γ-point phonons, permittivity and Born charges with their ground state (10 atoms, 60 k-points, 225-point k-mesh for the density and further k-points of its own for the field's response): 2.5 min on 16 vCPUs (AMD EPYC).", "pydefect, finite-size charge corrections, 39 runs: 2 to 6 s each on 4 vCPUs (AMD EPYC), summing to 93 s.", "Its runs, timed or not, include those on the perfect crystal, and the semilocal search for the defect's structures."]}}